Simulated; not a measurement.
{"formula": "YCr0.25P0.75O4", "space_group": "I4_1/amd", "property": "random alloy", "of": {"alloy": "YCr1-xPxO4", "x": 0.75}, "method": {"name": "r²SCAN+U (U = 1 eV on Cr) on a special quasirandom cell of 96 atoms, at 0 K and without the entropy of mixing; the gap is HSE06's without spin–orbit coupling, from that cell's highest filled level to its lowest empty one", "program": "The DFT code, and icet 4.0 for the arrangement", "known_error": "In our tests on 44 magnetic insulators of 3d metals, HSE06 missed the measured gap, mostly an edge of absorption, by 0.7 eV on average, and was usually too wide."}, "notes": ["The gap is that of one small arrangement, whose outermost levels may lie on a few atoms, so it can differ in a larger cell.", "In our tests two codes' mixing energies differed by up to 1.3 meV per atom, which here would be 0.04 eV in the interaction parameter.", "HSE06 can hold up the moments of an open d shell, and open a false gap in a compound that is really a metal, or make a real gap far too wide.", "r²SCAN+U can choose the wrong magnetic order for an end member, or give one to a crystal that really has none.", "The cell holds only 4 Cr atoms, so it is a rough stand-in for a random alloy.", "The distances are means over each shared site's 4 nearest atoms."], "values": {"band_gap_eV": 2.43, "mixing_energy_meV_per_atom": 3.8, "interaction_parameter_eV_per_shared_site": 0.121, "formation_energy_eV_per_atom": -3.244, "net_spin_moment_μB_per_atom": 0.04, "mean_sizes_of_spin_moments_in_atomic_spheres_μB": {"Cr": 0.77}, "density_g_per_cm3": 4.27, "volume_Å3_per_atom": 12.27, "volume_above_vegards_law_percent": 0.1, "mean_nearest_neighbour_distances_Å": {"Cr–O": 1.69, "P–O": 1.54}}, "structure": {"origin_choice": 2, "cell": {"a": 6.959, "c": 6.081}, "sites": [["Y", "4a", 0, 0.75, 0.125], [{"Cr": 0.25, "P": 0.75}, "4b", 0, 0.25, 0.375], ["O", "16h", 0, 0.0734, 0.2119]], "relaxed_in": "r²SCAN+U", "starting_structure": "one between the relaxed YCrO4 and YPO4, both begun in the structure of YCrO4, which is a measured one from the Crystallography Open Database"}, "ground_state": {"method": "r²SCAN+U", "program": "dft", "energy_above_hull_meV_per_atom": 4}, "notes_on_the_results": {"notes": ["The cell's spins were started in the ferromagnetic order that was found for YCrO4, with its ions' orbitals filled as in the end members. No other start was tried, so a lower state may exist, and a real alloy's spins may be disordered. The mixing energy is taken from each end member's own lowest state, which for YPO4 has no moments.", "The structure is the supercell's average, in YCrO4's symmetry, and the atoms lie up to 0.14 Å from its sites. A learned potential took the relaxation's first steps, and DFT finished it.", "The formation energy is relative to hcp Y (ferromagnetic in r²SCAN, unlike the real metal; the moments lower that metal by about 40 meV per Y atom), Cr's fitted energy, black P (measured enthalpies usually start from red P or else from white P, which lies higher) and O₂'s fitted energy."]}, "run_times": {"this_property": ["r²SCAN+U single point, 16 runs: from 6 s (12 atoms, 32 k-points, spin-polarised, light settings) to 47 s (12 atoms, 256 k-points, spin-polarised) on 4 vCPUs, summing to 4.9 min.", "r²SCAN+U single point, 7 runs (spin-polarised, light settings): from 20 s (24 atoms, 64 k-points) to 39 s (48 atoms, 32 k-points) on 16 vCPUs (AMD EPYC), summing to 3.4 min.", "r²SCAN+U search for the lowest filling of the orbitals, 3 runs (12 atoms, 3×3×3 k-mesh, spin-polarised, light settings): 6 s to 2.7 min each on 4 vCPUs, summing to 3.6 min.", "r²SCAN+U relaxation, 4 runs (12 atoms, spin-polarised): from 14 s (5×5×5 k-mesh, 2 steps) to 50 s (5×5×5 k-mesh, 4 steps) on 4 vCPUs, summing to 1.8 min.", "r²SCAN+U relaxation, 2 runs (spin-polarised, 5 steps): 40 s (24 atoms, 128 k-points) and 71 s (48 atoms, 64 k-points) on 16 vCPUs.", "r²SCAN+U single point with band energies, 3 runs (12 atoms, 256 k-points, spin-polarised): from 33 s (bands at 10 k-points) to 53 s (bands at 40 k-points) on 4 vCPUs (Intel Xeon), summing to 2.2 min.", "The learned potential PET-MAD, first guess at the structure, which DFT may not use (12 atoms): 19 s on 4 vCPUs (Intel Xeon).", "r²SCAN single point, 3 runs (12 atoms): from 9 s (4×4×4 k-mesh, spin-polarised) to 15 s (256 k-points) on 4 vCPUs (Intel Xeon), summing to 33 s.", "r²SCAN relaxation, 2 runs (12 atoms): 6 s (45 k-points, 6 steps) and 9 s (4×4×4 k-mesh, 7 steps) on 4 vCPUs.", "r²SCAN single point with band energies, 3 runs (12 atoms, 256 k-points): from 7 s (bands at 10 k-points) to 17 s (bands at 61 k-points) on 4 vCPUs (AMD EPYC), summing to 32 s.", "The learned potential PET-OMat, relaxations of the shaken end members, with the choice of their supercell (96 atoms): 32 s on 4 vCPUs (AMD EPYC).", "icet and the learned potential PET-OMat, search for a special quasirandom structure, and its relaxation to start DFT from (96 atoms): 28 s on 4 vCPUs (AMD EPYC).", "r²SCAN+U relaxation (96 atoms, 3×3×3 k-mesh, spin-polarised, 5 steps): 6.4 min on 16 vCPUs (AMD EPYC).", "r²SCAN+U single point (96 atoms, 36 k-points, spin-polarised): 2.4 min on 16 vCPUs (AMD EPYC).", "r²SCAN+U single point with band energies, 2 runs (96 atoms, 36 k-points, spin-polarised): 4.8 min (bands at 33 k-points) and 18 min (bands at 127 k-points) on 16 vCPUs.", "HSE06 single point with band energies (96 atoms, 8 k-points, bands at 1 k-point, spin-polarised): 8.3 min on 32 vCPUs (Intel Xeon).", "Together these used 15 vCPU-hours.", "Its runs, timed or not, include those on its pure end members."]}}